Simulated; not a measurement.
{"formula": "Sn4SiSe6", "space_group": "Cc", "property": "refractive index and optical absorption", "method": {"name": "r²SCAN+rVV10 by independent particles, moved to HSE06's gap, without excitons, local fields, phonons or spin–orbit coupling", "program": "dft", "known_error": "In our tests on 54 crystals with direct gaps over 1.2 eV, it missed the refractive index measured below the gap by 3% on average, while Abbe numbers were about a quarter too high, and absorption near the edge was often only half the measured."}, "notes": ["The onsets share the error of HSE06's gap. In our tests on 150 semiconductors to which it gave 1 to 4 eV, HSE06 missed the measured gap by 0.3 eV on average, and was up to about 1 eV too narrow in ionic ones.", "Coordinates of k are in the reciprocal axes of the conventional cell.", "The remaining notes are on the crystal's structure and ground state.", "The gap in r²SCAN+rVV10 is typically 20 to 30% too narrow, by our tests."], "caution": "Some of these results are doubtful; see the notes after them.", "values": {"refractive_index_at_long_wavelengths": 3.26, "electronic_permittivity": 10.6, "refractive_index_at_589_nm": 3.77, "refractive_index_at_589_nm_by_polarisation": {"at 18° from a": 4.06, "along b": 3.52, "at 51° from c": 3.87}, "birefringence_at_long_wavelengths": 0.632, "birefringence_at_589_nm": 0.531, "abbe_number": null, "onset_of_direct_absorption_at_1_per_μm_eV": 1.61, "onset_above_band_gap_eV": 0.07, "onset_of_direct_absorption_at_10_per_μm_eV": 1.67, "direct_absorption_at_589_nm_per_μm": 27, "efficiency_of_an_ideal_solar_cell_0.5_μm_thick_by_direct_absorption_percent": 28.6}, "structure": {"cell": {"a": 17.306, "b": 6.933, "c": 13.136, "beta": 122.57}, "sites": [["Sn", "4a", 0, 0.0895, 0], ["Sn", "4a", 0.0005, 0.3609, 0.2702], ["Sn", "4a", 0.1733, 0.1619, 0.7965], ["Sn", "4a", 0.3161, 0.2933, 0.2008], ["Si", "4a", 0.2511, 0.2337, 0.5811], ["Se", "4a", 0.0178, 0.2447, 0.8202], ["Se", "4a", 0.0963, 0.2483, 0.5146], ["Se", "4a", 0.1432, 0.2159, 0.2097], ["Se", "4a", 0.2828, 0.4908, 0.5081], ["Se", "4a", 0.3008, 0.0278, 0.0285], ["Se", "4a", 0.3394, 0.2318, 0.7869]], "relaxed_in": "r²SCAN+rVV10", "starting_structure": "a calculated one from the Alexandria database"}, "ground_state": {"method": "r²SCAN+rVV10", "program": "dft", "energy_above_hull_meV_per_atom": 105, "magnetic_order": "none"}, "notes_on_the_results": {"notes": ["Every transition is moved up by 0.27 eV, which makes the least direct gap 1.60 eV, as in HSE06. The band gap in HSE06 is 1.53 eV, and without phonons nothing is absorbed between the two.", "The transition across r²SCAN+rVV10's least direct gap, at a point near k = (0.5, 0, −0.33), is allowed: its Kane energy 2|p|²/m is 1.17 eV, as a mean over polarisations.", "The polarisations' onsets lie close together: their spread, from where one reaches 1 per μm to where all do, is 0.06 eV.", "Up to 9 eV, the mean ε₂, smoothed by 0.1 eV, has peaks of 9.2 at 2.5 eV and 12 at 4.5 eV.", "Light of 589 nm lies above the direct gap, so the index there is the real part of a complex one, which we haven't tested and which can change fast with the wavelength. The mean index doesn't rise from 656 nm to 486, where it is 3.93 and 3.37, so it has no Abbe number.", "Sunlight (AM1.5G) offers 27.9 mA/cm² above the band gap of 1.53 eV, of which a film 500 nm thick on a mirror, with no reflection at its front, absorbs 25.2 by direct transitions. With only the radiative loss of a perfect absorber with that gap, a film's efficiency would be 28.6%.", "Spin–orbit coupling, which is left out, narrows the least direct gap by 0.16 eV, and may move the onsets by as much.", "The remaining notes are on the crystal's structure and ground state.", "The crystal's relaxation moved far from the starting structure."]}, "run_times": {"this_property": ["HSE06 single point with band energies (22 atoms, 24 k-points, bands at 7 k-points): 1.7 min on 32 vCPUs (Intel Xeon).", "r²SCAN+rVV10 single point with independent-particle optics (22 atoms, 30 k-points, 272 bands, k·p interpolation between the k-points): 48 s on 16 vCPUs (AMD EPYC).", "r²SCAN+rVV10 single point with independent-particle optics (22 atoms, 30 k-points, 1 k-point for the optics, 35 empty bands): 75 s on 16 vCPUs (Intel Xeon).", "Together these used 88 vCPU-minutes."]}}